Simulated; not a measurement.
{"formula": "Pd(NH3)2(NO2)2", "space_group": "P-1", "property": "band gap", "method": {"name": "HSE06, without phonons or spin–orbit coupling, but for the values that name the coupling", "program": "dft", "known_error": ""}, "notes": ["If this gap lies between the filled and the empty d levels of Pd, excitations within that shell can absorb light far below it.", "HSE06's band edges were sought on its k-mesh, at points where the ground state's bands lie at or near their edges, and where its own levels pointed to a narrower gap. So a place that symmetry doesn't fix is usually taken from those bands, and is only rough.", "Coordinates of k are in the reciprocal axes of the conventional cell."], "values": {"band_gap_eV": 3.77, "gap_type": "indirect", "valence_top_at": "zone-boundary point k = (0.5, 0, 0)", "conduction_bottom_at": "zone-boundary point k = (0, 0.5, 0)", "least_direct_gap_eV": 4.09, "least_direct_gap_at": "near k = (−0.13, 0.38, 0.08)", "band_gap_with_spin_orbit_eV": 3.75}, "structure": {"cell": {"a": 5.028, "b": 5.232, "c": 6.185, "alpha": 87.53, "beta": 116.88, "gamma": 98.96}, "sites": [["Pd", "1a", 0, 0, 0], ["O", "2i", 0.229, 0.3872, 0.7678], ["O", "2i", 0.3126, 0.0113, 0.7141], ["N", "2i", 0.2068, 0.1505, 0.8014], ["N", "2i", 0.2251, 0.2975, 0.2549], ["H", "2i", 0.0776, 0.417, 0.2456], ["H", "2i", 0.3085, 0.2224, 0.4241], ["H", "2i", 0.4003, 0.403, 0.2339]], "relaxed_in": "r²SCAN+rVV10", "starting_structure": "a calculated one from the Materials Project"}, "ground_state": {"method": "r²SCAN+rVV10", "program": "dft", "energy_above_hull_meV_per_atom": 297, "band_gap_eV": 2.36, "magnetic_order": "none"}, "notes_on_the_results": {"notes": ["The gap with spin–orbit coupling is HSE06's, less the 0.02 eV that the coupling takes from the gap in r²SCAN on this structure."]}, "run_times": {"this_property": ["HSE06 single point with band energies (15 atoms, 72 k-points, bands at 5 k-points): 33 s on 16 vCPUs (Intel Xeon).", "r²SCAN single point (15 atoms, 72 k-points): 11 s on 4 vCPUs (Intel Xeon).", "r²SCAN single point (15 atoms, 294 k-points): 10 s on 16 vCPUs (Intel Xeon).", "r²SCAN single point with band energies (15 atoms, 72 k-points, bands at 197 k-points): 12 s on 16 vCPUs (Intel Xeon).", "r²SCAN single point with band energies (15 atoms, 72 k-points, bands at 30 k-points): 10 s on 4 vCPUs (Intel Xeon).", "r²SCAN+SOC single point with band energies (15 atoms, 72 k-points, with a search for the band edges over many further k-points): 12 s on 16 vCPUs (Intel Xeon).", "Together these used 19 vCPU-minutes.", "Of these, the runs added for a study of the band edges with spin–orbit coupling (methods run: r²SCAN, r²SCAN+SOC) used 10 vCPU-minutes.", "A calculation may also rest on runs that weren't added for it."]}}